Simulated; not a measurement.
{"series": "A radical breaks one of a surface atom's bonds (the surface: Si₀.₅Ge₀.₅(100)-(2×1), with one Cl on each dimer atom; the site: 1; the bond: to *Si (a back bond); the atom's end groups: Cl₂; the atom's bonds to the solid: 2; the atom that the radical attacks: the reacting one; the earlier steps: 1 × Cl₂)", "what_changes": "the etchant", "about": "These values are gathered from the members' own records, and the series may have further members that aren't given here. A pair of members is compared in the methods that have both. The methods disagree on it if two put it in opposite orders, each by more than any stated margin, and it's otherwise too close to tell if one is within that margin. Signs are counted likewise. A percentage is null where the mean size is within the margin. Agreement between methods doesn't show that they're right.", "quantities": [{"quantity": "the reaction energy, in eV", "methods_and_checks": [{"for": ["Cl"], "about": "Plane-wave PAW DFT on slabs in the DFT code, with no zero-point terms. A learned potential proposed the structures, r²SCAN+rVV10 converged them, and any other method is a single point on those. For five abstractions of H from silanes and germane by H or Br atoms in the gas, whose measured activation energies are 0.03 to 0.22 eV, r²SCAN+rVV10 and HSE06-D3(BJ) gave no barrier, and CCSD(T) on r²SCAN+rVV10's paths was 67% too low, so all missed our mark. The highest step of one atom's removal didn't predict the measured activation energies of eight whole etches of Si and SiO₂, and missed our mark. Three of those, all by halogens or their atoms, had a stage for which no path to a stable product was found, and the other five were off by 0.8 eV on average (about 80%). RPBE has no dispersion term, so can put a state that dispersion binds, as it does a large adsorbed molecule, far too high. The methods' agreement is therefore also counted without it. A value “on a cluster” is a hybrid's on the slab, corrected to the named method on a cluster that is cut from it, and so isn't independent of that hybrid's."}, {"for": ["H"], "about": "Plane-wave PAW DFT on slabs in the DFT code, with no zero-point terms. A learned potential proposed the structures, r²SCAN+rVV10 converged them, and any other method is a single point on those. For five abstractions of H from silanes and germane by H or Br atoms in the gas, whose measured activation energies are 0.03 to 0.22 eV, r²SCAN+rVV10 and HSE06-D3(BJ) gave no barrier, and CCSD(T) on r²SCAN+rVV10's paths was 67% too low, so all missed our mark. The highest step of one atom's removal didn't predict the measured activation energies of eight whole etches of Si and SiO₂, and missed our mark. Three of those, all by halogens or their atoms, had a stage for which no path to a stable product was found, and the other five were off by 0.8 eV on average (about 80%). RPBE has no dispersion term, so can put a state that dispersion binds, as it does a large adsorbed molecule, far too high. The methods' agreement is therefore also counted without it."}], "members": [{"member": "Cl", "note": "Its own record lists a doubt. A search for the etchant's first reaction there has a record of its own. Its layer is crowded, and the value includes that strain or its relief.", "r²SCAN+rVV10": -2.56, "HSE06-D3(BJ)": -2.52, "rev-vdW-DF2": -2.37, "RPBE": -1.81}, {"member": "H", "note": "Its own record lists a doubt. Its layer is crowded, and the value includes that strain or its relief. It's to the lowest product found.", "r²SCAN+rVV10": -2.15, "HSE06-D3(BJ)": -2.06, "rev-vdW-DF2": -2.05, "RPBE": -1.86}], "agreement": {"margin": 0.03, "all methods but RPBE": {"on_each_member's_sign": {"agree": 2, "disagree": 0}, "on_each_pair's_order": {"agree": 1, "disagree": 0}}, "all methods": {"on_each_member's_sign": {"agree": 2, "disagree": 0}, "on_each_pair's_order": {"agree": 0, "disagree": 1}}, "HSE06-D3(BJ) against r²SCAN+rVV10": {"on_each_member's_sign": {"agree": 2, "disagree": 0}, "on_each_pair's_order": {"agree": 1, "disagree": 0}, "mean_difference": 0.065, "mean_absolute_difference_as_percent_of_the_mean_size": 2.8, "mean_absolute_difference_in_changes_between_members_as_percent_of_their_mean_size": 12.2}, "rev-vdW-DF2 against r²SCAN+rVV10": {"on_each_member's_sign": {"agree": 2, "disagree": 0}, "on_each_pair's_order": {"agree": 1, "disagree": 0}, "mean_difference": 0.145, "mean_absolute_difference_as_percent_of_the_mean_size": 6.2, "mean_absolute_difference_in_changes_between_members_as_percent_of_their_mean_size": 22.0}, "RPBE against r²SCAN+rVV10": {"on_each_member's_sign": {"agree": 2, "disagree": 0}, "on_each_pair's_order": {"agree": 0, "disagree": 1}, "mean_difference": 0.52, "mean_absolute_difference_as_percent_of_the_mean_size": 22.1, "mean_absolute_difference_in_changes_between_members_as_percent_of_their_mean_size": 112.2}}}]}